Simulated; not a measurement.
{"formula": "Cu3(TeO3)2Br2", "space_group": "C2/m", "property": "relaxed structure and formation energy", "method": {"name": "r²SCAN+rVV10", "program": "dft", "known_error": "On layered crystals in our tests, it missed measured formation enthalpies by 0.08 eV per atom and volumes by 1.9% on average. Its competing phases and elements may have used any of our builds. Put on one zero, their energies agreed within 0.13 meV per atom in nine of ten, but about one magnetic run in fifty ended in another state."}, "notes": ["A learned potential took the relaxation's first steps, and DFT finished it. No distortion of lower symmetry was looked for, except any that an order of spins or orbitals brings, so the crystal may be unstable against one.", "The values with spin–orbit coupling rest on a further run, with no atom moved and the spins started along c. All the others leave it out.", "The hull is built from a list of measured and predicted phases of these elements, in the same method. Most of those were relaxed by a learned potential and then loosely by DFT, which in a few left the potential's cell as it was.", "In our tests the cohesive energies of 22 transition metals missed by 0.4 eV per atom on average, and a compound carries its elements' errors in proportion.", "A label such as Cu1 counts that element's sites, in the structure's order.", "The formation energy is relative to fcc Cu, trigonal Te, solid Br₂ and O₂ molecules.", "Our list of phases has no other structure of this formula, so none was compared.", "r²SCAN binds monovalent Cu in oxides too weakly against divalent Cu and the metal, by about 0.1 eV for each Cu atom in our test against measurement. So it makes Cu₂O unstable against CuO and Cu, though the real one is stable. r²SCAN binds monovalent Cu in halides too weakly against divalent Cu and the metal, by 0.3 to 0.5 eV for each Cu atom in our tests against measurement. So it makes the real CuCl, CuBr and CuI unstable, and halides with less Cu too stable.", "Its gap is called direct or indirect in the zone of the magnetic cell, which is twice as large as the crystal's primitive cell and folds its bands.", "Without a U, the gap in r²SCAN+rVV10 of a compound with moments on an open d shell can be several times too narrow.", "r²SCAN+rVV10 can choose the wrong magnetic order, or give one to a crystal that really has none."], "structure": {"cell": {"a": 9.304, "b": 6.239, "c": 8.133, "beta": 107.83}, "sites": [["Cu", "2a", 0, 0, 0], ["Cu", "4i", 0.4119, 0, 0.1358], ["Te", "4i", 0.1621, 0, 0.7361], ["Br", "4i", 0.2899, 0, 0.3623], ["O", "4i", 0.3611, 0, 0.8715], ["O", "8j", 0.0836, 0.1961, 0.869]], "relaxed_in": "r²SCAN+rVV10", "before_relaxation": {"source": "a measured one from the Crystallography Open Database", "space_group": "C2/m", "cell": {"a": 9.319, "b": 6.278, "c": 8.2, "beta": 107.39}, "sites": [["Cu", "2a", 0, 0, 0], ["Cu", "4i", 0.4171, 0, 0.1412], ["Te", "4i", 0.1621, 0, 0.7394], ["Br", "4i", 0.2876, 0, 0.3604], ["O", "4i", 0.3595, 0, 0.8717], ["O", "8j", 0.0824, 0.1966, 0.8675]]}}, "values": {"formation_energy_eV_per_atom": -0.863, "energy_above_hull_meV_per_atom": 6, "cohesive_energy_eV_per_atom": 3.74, "band_gap_eV": 1.0, "gap_is_direct": false, "least_direct_gap_eV": 1.04, "density_g_per_cm3": 5.19, "volume_Å3_per_atom": 17.28, "magnetic_order": "antiferromagnetic", "kind_of_order_is_decided_in_this_method": true, "net_moment_μB_per_formula_unit": 0.0, "formation_energy_with_spin_orbit_eV_per_atom": -0.856, "band_gap_with_spin_orbit_eV": 0.99, "dimensions_of_bonding": 2, "is_polar": false, "nearest_neighbours_Å": {"Te–O": 1.84, "Cu–O": 1.9, "Cu–Br": 2.44}, "neighbours": {"Cu1": "4 O at 1.94 Å and 2 Br at 3.33 Å [CuO₄ square, angles 78 to 102°; 4 more O at 3.42 Å]", "Cu2": "4 O (2 at 1.90, 1 at 2.05 and 1 at 2.13 Å) and 1 Br at 2.44 Å", "Te": "3 O (1 at 1.84 and 2 at 1.92 Å) [distorted TeO₃ trigonal pyramid]", "Br": "2 Cu at 2.44 and 3.33 Å (77° apart)", "O1": "1 Te at 1.84 Å and 2 Cu at 2.05 and 2.13 Å", "O2": "2 Cu at 1.90 and 1.94 Å and 1 Te at 1.92 Å"}, "shortest_distances_of_other_pairs_Å": {"Cu–Te": 2.98, "Cu–Cu": 3.13}, "lowest_mixture_of_other_formulas": [{"formula": "Cu2Te2O5Br2", "space_group": "P-4", "share_of_atoms": 0.846, "formation_energy_eV_per_atom": -0.882, "structure_is_from": "the Materials Project"}, {"formula": "CuO", "space_group": "C2/c", "share_of_atoms": 0.154, "formation_energy_eV_per_atom": -0.803, "structure_is_from": "the Materials Project"}], "energy_above_that_mixture_meV_per_atom": 6}, "measured": ["Measured at an unlisted temperature: a = 9.319 Å, b = 6.278 Å, c = 8.200 Å and β = 107.39° (Becker et al., Journal of Solid State Chemistry 178, 2024, 2005; COD 1535050). The relaxed volume is 1.8% smaller. In the measured cell, the relaxed fractional coordinates put every atom within 0.06 Å of its measured place.", "Measured: volume 17.61 Å³/atom (diffraction)."], "notes_on_the_results": {"notes": ["Through its 2 Br and 4 O, Cu1 shares edges with 2 Te, and corners with 6 Cu (Cu–O/Br–Cu 77 to 131°). Through its 1 Br and 4 O, Cu2 shares an edge with 1 Cu, and corners with 3 Cu (Cu–O/Br–Cu 77 to 131°) and 4 Te. Through its 3 O, Te shares an edge with 1 Cu, and corners with 4 Cu.", "The strongest bonds, judged by their lengths, form layers, and the shortest contact between those is Te–Br at 3.59 Å."]}, "run_times": {"relaxation_and_ground_state": ["r²SCAN+rVV10 single point, 2 runs (13 atoms): 9 s (75 k-points, light settings) and 15 s (48 k-points, spin-polarised) on 4 vCPUs (AMD EPYC).", "r²SCAN+rVV10 single point, 19 runs (spin-polarised): from 6 s (13 atoms, 75 k-points, light settings) to 24 s (26 atoms, 48 k-points, light settings) on 16 vCPUs (AMD EPYC), summing to 3.8 min.", "r²SCAN+rVV10 relaxation, 6 runs (spin-polarised): from 17 s (13 atoms, 180 k-points, 2 steps) to 39 s (26 atoms, 90 k-points, 2 steps) on 16 vCPUs (AMD EPYC), summing to 2.3 min.", "r²SCAN+rVV10 single point with band energies, 4 runs (26 atoms, spin-polarised): from 14 s (18 k-points, bands at 12 k-points) to 37 s (90 k-points, bands at 63 k-points) on 16 vCPUs (AMD EPYC), summing to 1.8 min.", "r²SCAN+rVV10+SOC single point with band energies (26 atoms, 18 k-points, bands at 12 k-points): 3.4 min on 16 vCPUs (AMD EPYC).", "Together these used 3.1 vCPU-hours."]}}